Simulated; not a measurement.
{"formula": "ZnFeRhO4", "space_group": "Imma", "property": "quasiparticle band gap", "method": {"name": "G₀W₀ from r²SCAN, without phonons or spin–orbit coupling, but for the values that name the coupling", "program": "VASP 6.6.1", "known_error": "In our tests on 16 magnetic insulators of 3d metals, G₀W₀ from r²SCAN missed the measured gap, mostly an optical one, by 0.35 eV on average and by 1.1 at worst, and was usually too narrow."}, "notes": ["The d orbitals of Fe are filled as in the ground state, but neither r²SCAN nor G₀W₀ has a U.", "Whether the gap is direct is judged in the zone of the magnetic cell, which is twice as large as the crystal's primitive cell and folds its bands.", "VASP gives the quasiparticle levels, in the ground state's magnetic order, and our own scripts extrapolate them in k-points and basis and interpolate them between k-points.", "The remaining notes are on the crystal's structure and ground state.", "r²SCAN+U can choose the wrong magnetic order, or give one to a crystal that really has none."], "caution": "Some of these results are doubtful; see the notes after them.", "values": {"band_gap_eV": 1.93, "gap_type": "direct, or nearly so", "least_direct_gap_eV": 1.93, "numerical_error_eV": 0.18, "band_gap_with_spin_orbit_eV": 1.93, "band_gap_in_r²SCAN_eV": 0.63, "quasiparticle_weight_at_valence_top": 0.71, "quasiparticle_weight_at_conduction_bottom": 0.64}, "structure": {"cell": {"a": 5.958, "b": 6.068, "c": 8.411}, "sites": [["Zn", "4e", 0, 0.25, 0.6312], ["Fe", "4c", 0.25, 0.25, 0.25], ["Rh", "4a", 0, 0, 0], ["O", "8h", 0, 0.0227, 0.2439], ["O", "8i", 0.2309, 0.25, 0.0084]], "relaxed_in": "r²SCAN+U (U = 2.5 eV on Fe)", "starting_structure": "a calculated one, made by putting other elements into a structure from the Materials Project or the Crystallography Open Database and relaxing it with the learned potential PET-OMat"}, "ground_state": {"method": "r²SCAN+U", "program": "our DFT code", "energy_above_hull_meV_per_atom": 0, "band_gap_eV": 1.14, "magnetic_order": "antiferromagnetic"}, "notes_on_the_results": {"notes": ["Other k-points, in another valley or along a flat band, lie so near an edge in energy that whether the gap is direct is too close to tell.", "By their charge within the atoms' spheres, the states at the top are 50% Rh d and 33% O p, and those at the bottom 79% Fe d. In these runs r²SCAN's own gap is 0.63 eV. The electrons' permittivity ε∞, in the RPA on r²SCAN's orbitals, is 7.0 on the finest mesh, and 6.5 on the one before. The quasiparticles' weights Z are 0.71 at the top and 0.64 at the bottom.", "Convergence: meshes of 3 and 8 k-points, with the screening and the empty bands cut off at 100 eV, put the two edge states 1.99 eV apart. Extrapolating the mesh changes that by −0.03 eV, and extrapolating the basis by −0.03 eV. These steps are numerical, and only their sum is G₀W₀'s gap. The basis's effect was found on a coarse mesh, in the chemical cell with parallel spins, with cutoffs of up to 360 eV, and carried to these states by a fit on their orbitals. The gap's numerical error is about ±0.18 eV, mostly from the basis.", "With spin–orbit coupling and the spins along c, the gap is 1.93 eV. The shifts are those of like states in PBEsol+U, at the edges' k-points and others near them in energy. They are found in a fixed potential, so any reordering of the d orbitals is left out. Self-consistent r²SCAN+U was tried first, but didn't finish, or didn't reach this state or find its like levels."]}, "run_times": {"this_property": ["Our DFT code, r²SCAN+U single point with band energies (28 atoms, 160 k-points, bands at 1 k-point, spin-polarised): 4 s on one H100 GPU."]}}